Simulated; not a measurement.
{"formula": "Ag2SiF8", "space_group": "C2/m", "property": "magnetic ground state among collinear orders", "method": {"name": "r²SCAN", "program": "dft", "known_error": "On insulators without a U in our tests, it told rightly whether a magnet has a net moment or is an antiferromagnet in 124 of 135, missed measured ordered moments by 0.4 μB on average, and gave an order to 9 of 22 that really have none. Its competing phases and elements may have used any of our builds. Put on one zero, their energies agreed within 0.13 meV per atom in nine of ten, but about one magnetic run in fifty ended in another state."}, "notes": ["The moments are spins alone, and a site's is that within a sphere whose radius is about 0.4 of its atom's shortest bond.", "A label such as F1 counts that element's sites, in the structure's order."], "caution": "Some of these results are doubtful; see the notes after them.", "structure": {"cell": {"a": 8.757, "b": 6.974, "c": 4.58, "beta": 92.4}, "sites": [["Ag", "4i", 0.3584, 0, 0.7468], ["Si", "2a", 0, 0, 0], ["F", "4i", 0.1208, 0, 0.7121], ["F", "4i", 0.4088, 0, 0.2575], ["F", "8j", 0.1095, 0.1689, 0.1657]], "relaxed_in": "r²SCAN", "starting_structure": "a calculated one from the Alexandria database"}, "values": {"magnetic_order": "antiferromagnetic", "kind_of_order_is_decided_in_this_method": true, "net_moment_μB_per_formula_unit": 0.0, "site_moments_μB": {"Ag": [0.53, -0.53], "F1": [0.07, -0.07], "F2": [0.15, -0.15]}, "list_of_orders": [{"order": "the ground state's order (spins opposed in none of the Ag–Ag pairs at 3.35 Å, all at 3.39 Å, none at 4.55 Å and all of the bridged Ag–Ag pairs at 4.62 Å)", "energy_meV_per_magnetic_atom": -11.4}, {"order": "spins opposed in none of the Ag–Ag pairs at 3.35 Å, all at 3.39 Å, half at 4.55 Å and all of the bridged Ag–Ag pairs at 4.62 Å", "energy_meV_per_magnetic_atom": -11.3}, {"order": "spins opposed in none of the Ag–Ag pairs at 3.35 Å, all at 3.39 Å, all at 4.55 Å and all of the bridged Ag–Ag pairs at 4.62 Å", "energy_meV_per_magnetic_atom": -11.0}, {"order": "parallel spins", "energy_meV_per_magnetic_atom": 0}]}, "ground_state": {"method": "r²SCAN", "program": "dft", "energy_above_hull_meV_per_atom": 42}, "notes_on_the_results": {"notes": ["By their coarse meshes of k-points, the list's energies can be several meV off.", "Spins are parallel out to 3.32 Å, and opposed in all of the Ag–Ag pairs at 3.43 Å and in none at 4.53 Å. The pairs that F bridges at over 140° are Ag–F–Ag at 4.58 Å (158°), all opposed.", "This is the lowest state found from 13 collinear starts. The list's distances and energies, per Ag, are from rougher runs with fewer k-points, on the structure relaxed from parallel spins. With the two compared states relaxed and with the full k-points, this state lies 14.6 meV per Ag below parallel spins. The list leaves out further states, from −7.2 up.", "Without a U, the gap in r²SCAN of a compound with moments on an open d shell can be several times too narrow."]}}